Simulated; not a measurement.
{"formula": "CaMg5Pd2", "space_group": "Immm", "property": "optical response and colour of a metal", "method": {"name": "r²SCAN", "program": "dft", "known_error": "In our tests on 21 metals, its reflectance near 633 nm missed the measured one by 4 percentage points in the median, but by 19 to 28 in copper, TiN and AuAl₂, and in an earlier test by 38 in VN."}, "notes": ["The spectrum is that of independent particles, without local fields or spin–orbit coupling. The free electrons' damping isn't calculated, but taken as 0.1 eV. The transitions between bands are smeared by 0.1 eV, and their lifetimes, which would smooth peaks and dips, are left out.", "A reflectance is a flat surface's at normal incidence, and the colour is that of its mirror reflection in daylight. They and ε are means over polarisations. The film is free-standing and has that mean ε, and the sunlight is AM1.5G. The sphere is far smaller than the wavelength, and a value for a range is a mean over photon energy.", "The lowest plasmon is taken as the first energy at which ε₁ rises through zero with an ε₂ under 2, or under 5 if that zero is sharp. The strongest peak of energy loss can lie far higher. Over 8 eV ε₁ often grazes zero, so the plasmon can be many eV wide, and another zero could have counted. Its energy hasn't been tested against measurement."], "values": {"unscreened_plasma_energy_of_free_electrons_eV": 5.8, "least_unscreened_plasma_energy_over_polarisations_eV": 5.53, "polarisation_of_plasmon_and_onset": "none, as they are those of the mean ε", "lowest_plasmon_eV": 9.61, "interband_onset_eV": null, "reflectance_percent": {"450 nm": 70, "550 nm": 79, "633 nm": 82, "650 nm": 83}, "permittivity_at_633_nm": {"ε1": -15, "ε2": 7.3}, "interband_ε2": {"0.5 eV": 108, "0.75 eV": 55, "1 eV": 32, "1.25 eV": 19, "1.5 eV": 12, "2 eV": 6.8, "3 eV": 4.0, "5 eV": 2.3}, "plasmonic_quality_−ε1/ε2_at_633_nm": 2.1, "colour_CIELAB": {"L*": 91, "a*": 0, "b*": 7, "C*": 7}, "sunlight_absorbed_by_an_opaque_piece_percent": 19, "daylight_through_a_10_nm_film_percent": 43, "width_of_hyperbolic_range_eV": 0.0, "absorption_of_a_small_sphere_in_water_um2_per_um3": {"400 to 700 nm": 30, "700 to 1350 nm": 2.2}, "mean_interband_ε2_from_800_to_2500_nm": 39}, "structure": {"cell": {"a": 4.265, "b": 8.214, "c": 10.001}, "sites": [["Ca", "2a", 0, 0, 0], ["Mg", "2d", 0.5, 0, 0.5], ["Mg", "8l", 0, 0.1837, 0.3355], ["Pd", "4j", 0.5, 0, 0.2385]], "relaxed_in": "r²SCAN", "starting_structure": "a calculated one from the Alexandria database"}, "ground_state": {"method": "r²SCAN", "program": "dft", "energy_above_hull_meV_per_atom": 40, "magnetic_order": "none"}, "notes_on_the_results": {"notes": ["The free electrons' plasma energy is 5.80 eV (6.0 along a, 5.9 along b and 5.5 along c). With the transitions between bands, the lowest plasmon lies at 9.61 eV, where the mean ε₁ rises through zero and ε₂, with the free electrons' part, is 0.82.", "The mean ε₂ of the transitions between bands is already over 1 at 0.3 eV, the lowest energy that is looked at, so no onset is given. A clear window, in which it stays under 1 just above the plasmon, is looked for only where the plasmon lies under 5 eV.", "At 633 nm, depending on the polarisation, it reflects 82% along a, 83% along b and 81% along c, a contrast of 2 points.", "The absorption of a small sphere of it in water has no strong, clear peak between 0.5 and 5 eV, but rises to 196 μm² per μm³ by 5 eV. The sphere's plasmon needs ε₁ near −3.5 and a small ε₂."]}, "run_times": {"this_property": ["r²SCAN single point with independent-particle optics (8 atoms, 360 k-points, 116 bands, k·p interpolation between the k-points): 1.8 min on 4 vCPUs (AMD EPYC)."]}}